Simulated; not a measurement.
{"formula": "Sr2CoCuSn4", "space_group": "Amm2", "property": "Bader charges", "method": {"name": "r²SCAN, with Bader's analysis of the density", "program": "our DFT code", "known_error": "In our tests on over 100 crystals, our DFT code's and VASP's mean charges of an element differed by 0.01 e in the median, and by about 0.3 e at most, in perchlorates, where our DFT code's match a calculation with all the electrons."}, "notes": ["Sites are numbered by element in the order of the structure's list, and are given only where an element's atoms differ by 0.05 e or more.", "A Bader charge is not an oxidation state: in a salt it's usually smaller, and in an alloy it also counts how the atoms share the space.", "Our own script averages the atoms' charges, and gives any maximum of the density on a bond between two like atoms of a non-metal or metalloid to those atoms.", "Electrons between the atoms, as in an electride, count as an atom's unless the density has a maximum there.", "The values leave out spin–orbit coupling.", "The remaining notes are on the crystal's structure and ground state.", "r²SCAN puts the magnetic metals Cr, Fe and Co too low in energy beside many of their compounds, so one that has been made can seem unstable, most of all where that element is among its competing phases.", "r²SCAN can give a metal moments that are too large, or that the real one lacks, and can choose the wrong order."], "structure": {"cell": {"a": 4.537, "b": 4.625, "c": 19.245}, "sites": [["Sr", "2a", 0, 0, 0], ["Sr", "2b", 0.5, 0, 0.2174], ["Co", "2a", 0, 0, 0.7882], ["Cu", "2b", 0.5, 0, 0.4328], ["Sn", "2a", 0, 0, 0.3579], ["Sn", "2a", 0, 0, 0.6545], ["Sn", "2b", 0.5, 0, 0.5661], ["Sn", "2b", 0.5, 0, 0.8574]], "relaxed_in": "r²SCAN", "starting_structure": "a calculated one from the Open Quantum Materials Database"}, "values": {"mean_charges_e": {"Sr": 1.39, "Co": -0.34, "Cu": -0.46, "Sn": -0.49}, "charges_of_unlike_sites_e": {"Sn1": -0.26, "Sn2": -0.71, "Sn3": -0.74, "Sn4": -0.26}, "mean_basin_volumes_Å3": {"Sr": 20.2, "Co": 18.1, "Cu": 18.9, "Sn": 31.2}}, "ground_state": {"method": "r²SCAN", "program": "our DFT code", "energy_above_hull_meV_per_atom": 56, "magnetic_order": "antiferromagnetic"}, "run_times": {"this_property": ["Our DFT code, r²SCAN single point with Bader charges (16 atoms, 240 k-points, spin-polarised): 1.9 min on 16 vCPUs (AMD EPYC)."]}}